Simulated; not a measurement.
{"material": "amorphous SiO₂/largely crystalline HfO₂ with an oxide layer of 75% Y and 25% Ti", "family": "dipole layers between amorphous silica and largely crystalline hafnia", "design": {"dopant": "Ti", "codopant": "Y", "share": 75}, "added_cations_1e14_per_cm2": {"Ti": 1.81, "Y": 5.44}, "method": "Learned potentials made this structure. NEP89 quenched the two films, and PET-MAD relaxed them, and then, with every mass set to 25 u, melted the middle of the stack at 5000 K, held it at 3200 K for 4.5 ps, cooled it to 1400 K in 9 ps and then to 100 K, and relaxed it. r²SCAN at 500 eV (PAW, Γ point, dipole correction) then relaxed it for up to 12 steps, towards 0.12 eV/Å. Atoms tagged 0 stayed where the potentials put them, and those tagged 2 moved as one body. The undoped stacks' and crystalline oxides' values were calculated beforehand in the DFT code, with the same PAW files. A threshold shift is the vacuum step of a blank, which is the same stack with a layer of HfO₂, less this stack's.", "check_against_measurements": "This method missed its check: for six elements, differences between mean shifts were 0.32 V off, where 0.25 was allowed and predicting no change gives 0.44. That supports a large change's direction, and not its size. The other quantities are unchecked. Measured with Ti alone, in other stacks: about +0.25 V for 1 nm of its oxide (Maeng et al., Applied Physics Letters 96, 082905, 2010). Measured with Y alone, in other stacks: −0.14 V for 0.1 nm of its oxide, and −0.22 V for 0.7 nm (Zheng et al., IEEE Transactions on Electron Devices, 2022).", "limits": "There is no silicon channel, gate metal or fixed charge, and the layer was put at the interface by hand. The potentials have no explicit long-range electrostatics. PET-MAD's energies favour large dipoles more than r²SCAN's do, so it probably exaggerates differences between layers. The slab's free faces can set its gap. The melt's height is fixed by an assumed volume for each oxide, which the added thickness mostly repeats.", "note": "This is one small glass. Its step scatters from glass to glass by 0.6 to 1.2 V, depending on the layer, so only the mean of many is a prediction. A state's shares are as the DFT code divides it among the atoms, and another division would give other shares.", "zero_of_the_shifts": "The blank only adds HfO₂ to HfO₂, which should shift nothing, yet its vacuum step lies 0.26 ± 0.05 V from that of the stack with no layer, for an unknown cause. So the zero of these shifts is unsure by about that much, and those from the blank were mostly more negative than the measured ones. This layer's mean shift is negative from the blank and positive from the stack with no layer, so the calculation doesn't show which way it moves a threshold.", "threshold_shift_of_all_cells_V": {"mean": -0.217, "standard_error": 0.07, "cells": 128, "mean_from_the_stack_with_no_layer": 0.047}, "r2SCAN": {"vacuum_step_hafnia_less_silica_eV": -1.257, "slab_gap_eV": 3.086, "highest_filled_state_shares": {"O": 0.95, "Si": 0.01, "Hf": 0.0, "Y": 0.04, "Ti": 0.0}, "lowest_empty_state_shares": {"O": 0.23, "Si": 0.01, "Hf": 0.0, "Y": 0.02, "Ti": 0.74}, "threshold_shift_V": -0.205, "largest_force_left_eV_per_angstrom": 0.601, "dopants": {"Ti": {"effective_coordination_number": 3.65, "oxygen_bond_angstrom": 1.806, "share_of_its_oxygens_on_Si": 0.62, "share_of_its_oxygens_on_Hf": 0.12}, "Y": {"effective_coordination_number": 4.9, "oxygen_bond_angstrom": 2.245, "share_of_its_oxygens_on_Si": 0.54, "share_of_its_oxygens_on_Hf": 0.46}}, "Si_O_Si_bridges": 40, "oxygens_on_one_Si": 17, "O_O_bonds": 0}, "structure_from_the_learned_potentials": {"cell_angstrom": [10.5, 10.5, 29.0], "elements": "O Si O O O O O O O O O O O Si Si Si O O Si Si O O O O Si Si O Si Si O Si O Si O O O O Si O Si Si O O O Si O O O O O Si O O O O O O O Si O Si O Si O O Si Si Si Si O O O Hf O O Hf Hf O O O O O O O O O O O O Hf O O O Hf O Hf O O O O O O Hf O Hf O O Hf Hf Hf O O Hf O O O Hf Hf O O O O Hf O Hf Hf O Hf O Hf O Hf O O Hf Hf O O O Hf O O O Hf O O O Y O Y Y Ti Y Y O O O O O O O Ti O Y O", "tags": "011001110001000011001101111100011001001110000010100101100001111000110011111211222221112122211112112122211122112122221122112121221122211222111212111111111111111111111", "positions_angstrom": [[9.02, 7.674, 5.988], [9.252, 4.226, 16.966], [2.886, 7.803, 11.079], [6.569, 7.898, 8.598], [5.704, 0.952, 7.639], [1.89, 9.952, 12.407], [7.313, 9.714, 10.449], [2.911, 1.448, 9.774], [7.184, 9.766, 6.05], [5.627, 4.313, 5.422], [6.888, 3.154, 7.306], [1.192, 3.049, 10.756], [9.786, 10.264, 5.947], [10.114, 6.482, 6.326], [3.222, 9.884, 6.268], [6.782, 3.162, 5.678], [5.649, 9.358, 15.045], [0.275, 6.09, 19.897], [4.653, 4.762, 6.687], [9.652, 3.538, 5.962], [5.553, 5.723, 10.159], [9.932, 5.658, 14.887], [3.261, 10.345, 7.82], [5.845, 2.983, 9.671], [4.548, 8.172, 14.911], [1.92, 7.844, 9.725], [1.708, 9.446, 9.564], [9.007, 5.301, 13.617], [9.175, 4.836, 8.584], [6.327, 1.685, 5.188], [5.993, 0.391, 6.116], [8.617, 7.475, 10.214], [1.95, 0.892, 13.19], [0.166, 2.249, 5.821], [3.303, 5.57, 6.263], [9.586, 6.126, 12.327], [5.41, 5.811, 7.653], [2.508, 6.942, 6.68], [3.005, 1.882, 12.378], [5.238, 4.185, 10.653], [7.847, 8.662, 9.368], [2.224, 7.022, 8.272], [3.272, 8.268, 6.188], [9.987, 6.098, 7.918], [8.67, 9.215, 6.478], [1.891, 0.118, 5.646], [8.14, 9.52, 13.059], [4.352, 3.371, 7.524], [8.802, 3.436, 18.41], [10.084, 5.055, 5.516], [0.534, 0.724, 6.35], [9.677, 4.841, 10.146], [1.067, 7.062, 5.968], [0.511, 1.637, 13.281], [1.464, 7.566, 13.443], [8.748, 9.251, 8.1], [8.274, 3.358, 5.106], [9.363, 3.619, 7.546], [5.638, 2.512, 8.113], [3.657, 3.866, 10.686], [7.476, 10.498, 11.94], [3.839, 8.561, 13.482], [9.741, 6.45, 10.765], [4.597, 10.316, 5.548], [0.81, 0.624, 7.98], [6.348, 6.304, 8.853], [2.684, 2.6, 10.921], [2.515, 8.445, 12.552], [2.168, 0.381, 8.869], [7.698, 5.417, 8.848], [8.47, 1.227, 11.595], [0.631, 7.079, 10.33], [0.075, 2.152, 18.56], [9.039, 8.446, 18.391], [7.274, 9.179, 20.171], [2.039, 0.809, 23.461], [3.772, 2.36, 18.388], [1.938, 8.982, 18.242], [3.788, 7.208, 23.893], [3.788, 10.015, 23.833], [7.287, 10.017, 23.841], [7.29, 1.958, 23.892], [3.788, 4.766, 23.838], [6.341, 1.259, 18.846], [7.226, 3.821, 20.345], [3.85, 6.184, 19.975], [9.028, 4.812, 21.885], [3.746, 0.897, 19.792], [9.037, 7.534, 22.077], [9.037, 0.812, 23.463], [5.537, 10.06, 21.88], [9.095, 0.839, 18.271], [7.269, 1.145, 15.552], [5.5, 10.265, 19.792], [0.338, 8.804, 20.176], [2.038, 6.06, 23.466], [9.57, 5.656, 17.679], [5.39, 3.776, 18.048], [9.027, 10.061, 21.879], [10.458, 3.154, 16.59], [7.286, 4.768, 23.847], [5.537, 4.812, 21.884], [5.539, 0.81, 23.465], [2.168, 6.414, 18.146], [5.583, 4.98, 19.716], [3.728, 8.901, 20.199], [3.788, 1.956, 23.891], [0.289, 3.396, 22.365], [0.339, 7.436, 18.359], [2.001, 10.297, 19.784], [2.036, 4.808, 21.883], [2.534, 3.861, 18.008], [3.79, 8.646, 22.362], [2.039, 2.281, 22.074], [5.538, 7.533, 22.08], [2.036, 10.056, 21.878], [3.731, 7.721, 18.474], [8.978, 4.925, 19.791], [0.286, 10.016, 23.831], [0.289, 7.208, 23.891], [3.844, 3.605, 20.201], [10.073, 0.024, 15.574], [0.289, 8.645, 22.361], [4.759, 1.731, 16.689], [7.288, 3.401, 22.368], [9.168, 9.987, 19.729], [7.29, 7.21, 23.894], [3.789, 3.397, 22.365], [1.857, 1.159, 18.006], [6.68, 2.284, 17.152], [0.29, 1.957, 23.89], [9.037, 6.062, 23.468], [5.541, 2.284, 22.079], [7.372, 6.174, 19.472], [7.055, 7.709, 18.129], [5.539, 6.061, 23.469], [9.038, 2.285, 22.077], [0.287, 4.766, 23.836], [5.447, 8.987, 18.252], [2.144, 5.011, 19.698], [0.356, 3.562, 20.077], [2.038, 7.53, 22.076], [0.305, 0.838, 20.119], [7.288, 8.65, 22.365], [5.306, 3.919, 15.002], [2.702, 0.6, 14.622], [7.496, 7.692, 16.314], [4.05, 5.13, 16.422], [0.603, 7.832, 16.298], [9.824, 2.76, 11.585], [8.013, 9.425, 15.152], [1.02, 6.622, 14.959], [1.554, 9.93, 16.189], [5.095, 0.915, 14.394], [4.959, 6.565, 14.709], [9.1, 3.706, 13.38], [2.255, 5.47, 15.332], [5.733, 4.209, 12.195], [5.27, 6.415, 17.911], [7.487, 5.746, 13.864], [6.083, 0.572, 12.57], [5.82, 5.111, 13.806], [7.981, 3.721, 16.108], [9.43, 1.99, 14.915], [3.55, 8.181, 16.22]]}, "structure_after_r2SCAN": {"cell_angstrom": [10.5, 10.5, 29.0], "elements": "O Si O O O O O O O O O O O Si Si Si O O Si Si O O O O Si Si O Si Si O Si O Si O O O O Si O Si Si O O O Si O O O O O Si O O O O O O O Si O Si O Si O O Si Si Si Si O O O Hf O O Hf Hf O O O O O O O O O O O O Hf O O O Hf O Hf O O O O O O Hf O Hf O O Hf Hf Hf O O Hf O O O Hf Hf O O O O Hf O Hf Hf O Hf O Hf O Hf O O Hf Hf O O O Hf O O O Hf O O O Y O Y Y Ti Y Y O O O O O O O Ti O Y O", "tags": "011001110001000011001101111100011001001110000010100101100001111000110011111211222221112122211112112122211122112122221122112121221122211222111212111111111111111111111", "positions_angstrom": [[9.02, 7.674, 5.988], [9.35, 4.508, 16.23], [2.975, 7.911, 10.938], [6.569, 7.898, 8.598], [5.704, 0.952, 7.639], [2.145, 10.315, 11.99], [7.228, 9.702, 10.368], [2.991, 1.483, 9.654], [7.184, 9.766, 6.05], [5.627, 4.313, 5.422], [6.888, 3.154, 7.306], [1.147, 3.108, 10.187], [9.786, 10.264, 5.947], [10.114, 6.482, 6.326], [3.222, 9.884, 6.268], [6.782, 3.162, 5.678], [5.787, 9.38, 14.784], [0.319, 6.271, 19.402], [4.653, 4.762, 6.687], [9.652, 3.538, 5.962], [5.598, 5.755, 10.187], [9.711, 5.492, 14.787], [3.261, 10.345, 7.82], [5.837, 2.99, 9.652], [4.646, 8.273, 14.538], [1.932, 7.872, 9.661], [1.634, 9.453, 9.513], [8.895, 5.21, 13.388], [9.175, 4.836, 8.584], [6.327, 1.685, 5.188], [5.993, 0.391, 6.116], [8.643, 7.513, 10.248], [2.082, 1.196, 12.867], [0.166, 2.249, 5.821], [3.303, 5.57, 6.263], [9.804, 6.235, 12.404], [5.41, 5.811, 7.653], [2.508, 6.942, 6.68], [2.933, 2.333, 12.07], [5.15, 4.214, 10.514], [7.842, 8.656, 9.345], [2.224, 7.022, 8.272], [3.272, 8.268, 6.188], [9.987, 6.098, 7.918], [8.67, 9.215, 6.478], [1.891, 0.118, 5.646], [8.27, 9.702, 12.856], [4.352, 3.371, 7.524], [8.84, 3.585, 17.808], [10.084, 5.055, 5.516], [0.534, 0.724, 6.35], [9.657, 4.918, 10.17], [1.067, 7.062, 5.968], [0.557, 1.751, 12.929], [1.401, 8.148, 13.184], [8.748, 9.251, 8.1], [8.274, 3.358, 5.106], [9.363, 3.619, 7.546], [5.638, 2.512, 8.113], [3.575, 4.068, 10.244], [7.507, 10.606, 11.736], [3.903, 8.873, 13.219], [9.792, 6.51, 10.769], [4.597, 10.316, 5.548], [0.81, 0.624, 7.98], [6.348, 6.304, 8.853], [2.632, 2.794, 10.534], [2.602, 8.782, 12.274], [2.168, 0.381, 8.869], [7.698, 5.417, 8.848], [8.486, 1.268, 11.194], [0.69, 7.088, 10.331], [0.144, 2.341, 17.938], [9.037, 8.705, 17.734], [7.315, 9.149, 19.643], [2.066, 0.951, 22.886], [3.856, 2.514, 17.83], [1.952, 9.129, 17.687], [3.815, 7.35, 23.318], [3.815, 10.157, 23.259], [7.314, 10.159, 23.266], [7.317, 2.1, 23.317], [3.816, 4.907, 23.264], [6.882, 1.178, 18.66], [7.277, 3.927, 19.777], [3.839, 6.329, 19.467], [9.056, 4.954, 21.31], [3.872, 1.028, 19.206], [9.065, 7.675, 21.503], [9.065, 0.953, 22.889], [5.564, 10.202, 21.305], [9.164, 1.059, 17.559], [7.434, 1.152, 15.291], [5.584, 10.351, 19.258], [0.292, 9.004, 19.581], [2.066, 6.202, 22.891], [9.613, 5.798, 17.252], [5.61, 3.74, 17.662], [9.055, 10.203, 21.305], [10.548, 3.341, 16.032], [7.314, 4.91, 23.272], [5.565, 4.954, 21.31], [5.567, 0.952, 22.89], [2.162, 6.564, 17.593], [5.628, 5.088, 19.163], [3.721, 9.057, 19.662], [3.816, 2.098, 23.316], [0.317, 3.538, 21.791], [0.321, 7.592, 17.883], [2.032, 10.49, 19.202], [2.063, 4.949, 21.308], [2.657, 4.071, 17.386], [3.818, 8.788, 21.788], [2.067, 2.423, 21.499], [5.566, 7.675, 21.505], [2.063, 10.198, 21.303], [3.761, 7.85, 18.015], [9.02, 5.015, 19.215], [0.314, 10.157, 23.256], [0.317, 7.35, 23.316], [3.826, 3.747, 19.638], [10.218, 0.045, 15.126], [0.316, 8.787, 21.787], [5.082, 1.616, 16.502], [7.316, 3.543, 21.794], [9.107, 10.223, 19.108], [7.317, 7.351, 23.319], [3.817, 3.539, 21.79], [1.958, 1.361, 17.491], [7.067, 2.317, 16.979], [0.318, 2.098, 23.316], [9.064, 6.204, 22.894], [5.568, 2.425, 21.505], [7.414, 6.27, 18.952], [7.074, 7.754, 17.63], [5.567, 6.203, 22.894], [9.066, 2.427, 21.502], [0.315, 4.908, 23.262], [5.484, 9.06, 17.726], [2.162, 5.163, 19.151], [0.417, 3.726, 19.473], [2.066, 7.672, 21.501], [0.294, 0.999, 19.496], [7.315, 8.792, 21.791], [5.006, 4.088, 14.781], [2.814, 0.868, 14.291], [7.554, 7.584, 15.834], [3.705, 5.477, 15.924], [0.517, 7.836, 15.761], [9.902, 2.721, 11.233], [8.176, 9.454, 14.924], [0.745, 6.796, 14.3], [1.647, 9.872, 15.57], [5.259, 0.983, 14.275], [4.914, 6.686, 14.198], [9.096, 3.685, 12.978], [2.046, 5.722, 14.546], [5.461, 4.053, 12.072], [5.26, 6.467, 17.438], [7.392, 5.71, 13.378], [6.178, 0.734, 12.408], [5.673, 5.108, 13.528], [8.024, 3.749, 15.591], [9.455, 1.993, 14.535], [3.6, 8.163, 15.804]]}, "run_times": ["melt and quench of 2 cells with the learned potential PET-MAD, 64 runs (165 atoms): 2,120 to 9,281 s each on 4 vCPUs (AMD EPYC, Intel Xeon).", "r²SCAN relaxation, 128 runs (165 atoms): 113 to 1,138 s each on 16 vCPUs (AMD EPYC, Intel Xeon).", "HSE06 single point, 4 runs (165 atoms): 720 to 931 s each on 16 vCPUs (Intel Xeon)."]}